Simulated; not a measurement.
{"formula": "MgNi4Sb", "space_group": "F-43m", "property": "Mössbauer parameters", "of": {"nucleus": "121Sb"}, "method": {"name": "r²SCAN", "program": "dft", "known_error": "In our tests its isomer shifts missed 16 measured ones by 0.5 mm/s on average, and its quadrupole couplings missed 83 measured ones of various elements, three of them Sb's, by 10% in the median."}, "notes": ["The parameters are for atoms at rest. Velocities are for the γ ray of 37.13 keV.", "The isomer shift is against InSb, from the density at the nucleus by a straight line that is fitted to the measured shifts of 16 sites. In our tests that line put InSb itself at +0.47 mm/s, and not at zero. How well it ranks similar crystals hasn't been tested.", "The values leave out spin–orbit coupling."], "structure": {"cell": {"a": 6.807}, "sites": [["Mg", "4a", 0, 0, 0], ["Ni", "16e", 0.6251, 0.6251, 0.6251], ["Sb", "4c", 0.25, 0.25, 0.25]], "relaxed_in": "r²SCAN", "starting_structure": "a calculated one from the Alexandria database"}, "values": {"sites": {"Sb": {"isomer_shift_mm_per_s": 0.65, "quadrupole_coupling_mm_per_s": 0}}}, "ground_state": {"method": "r²SCAN", "program": "dft", "energy_above_hull_meV_per_atom": 146, "magnetic_order": "none"}, "notes_on_the_results": {"notes": ["By Löwdin's projections, Sb's valence shell holds 1.74 s and 3.78 p electrons. These counts move charge from anions to cations, so they compare only between sites with like neighbours, and to about 0.03 electron. In a few test crystals an s electron was worth about −19 mm/s of shift, and a p electron +1."]}, "run_times": {"this_property": ["r²SCAN single point with electric field gradients, 2 runs (6 atoms): 38 s (13×13×13 k-mesh) and 67 s (17×17×17 k-mesh) on 4 vCPUs (Intel Xeon).", "r²SCAN single point (6 atoms, 10×10×10 k-mesh): 23 s on 4 vCPUs (Intel Xeon).", "Together these used 8.5 vCPU-minutes."]}}